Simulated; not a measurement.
{"formula": "LiHgCl3", "space_group": "Cmc2_1", "property": "electric field gradients and quadrupole couplings", "method": {"name": "r²SCAN+rVV10", "program": "dft", "known_error": "These runs use's own PAW data, which differ from the ground state's."}, "notes": ["The gradients are for atoms at rest. Vzz is the tensor's principal value of largest size. A coupling is the size of eQVzz/h, for the isotope's tabulated quadrupole moment Q (Stone, IAEA, INDC(NDS)-0833, 2021). A site's number counts its element's sites in the structure's order.", "Spin–orbit coupling is left out, which can move the gradients at and beside Hg. In our tests it moved some heavy elements' by next to nothing, and Bi's in Bi₂Se₃ by over half.", "We haven't compared a gradient at Hg with measurement, so the known error doesn't cover it.", "The remaining notes are on the crystal's structure and ground state.", "The gap of a halide in r²SCAN+rVV10 is typically 25 to 35% too narrow, by our tests."], "caution": "Some of these results are doubtful; see the notes after them.", "values": {"sites": {"Li": {"Vzz_1e21_V_per_m2": 0.09, "asymmetry": 0.17, "isotope": "7Li", "quadrupole_coupling_size_MHz": 0.087, "highest_NQR_line_MHz": 0.044}, "Hg": {"Vzz_1e21_V_per_m2": -27.9, "asymmetry": 0.49, "Vzz_axis": "towards a neighbouring Cl", "isotope": "201Hg", "quadrupole_coupling_size_MHz": 261, "highest_NQR_line_MHz": 136}, "Cl1": {"Vzz_1e21_V_per_m2": -7.64, "asymmetry": 0.95, "isotope": "35Cl", "quadrupole_coupling_size_MHz": 15.1, "highest_NQR_line_MHz": 8.59}, "Cl2": {"Vzz_1e21_V_per_m2": 15.5, "asymmetry": 0.02, "isotope": "35Cl", "quadrupole_coupling_size_MHz": 30.7, "highest_NQR_line_MHz": 15.3}, "Cl3": {"Vzz_1e21_V_per_m2": 15.1, "asymmetry": 0.39, "isotope": "35Cl", "quadrupole_coupling_size_MHz": 29.8, "highest_NQR_line_MHz": 15.3}}}, "structure": {"cell": {"a": 4.352, "b": 17.495, "c": 6.192}, "sites": [["Li", "4a", 0, 0.1182, 0], ["Hg", "4a", 0, 0.3496, 0.039], ["Cl", "4a", 0, 0.0857, 0.3653], ["Cl", "4a", 0, 0.2384, 0.7954], ["Cl", "4a", 0, 0.4231, 0.3769]], "relaxed_in": "r²SCAN+rVV10", "starting_structure": "a calculated one from the Alexandria database"}, "ground_state": {"method": "r²SCAN+rVV10", "program": "dft", "energy_above_hull_meV_per_atom": 46, "magnetic_order": "none"}, "notes_on_the_results": {"notes": ["Where the asymmetry is near 1, Vzz's sign and axis say little."]}, "run_times": {"this_property": ["r²SCAN+rVV10 single point with electric field gradients (10 atoms, 162 k-points): 14 s on 4 vCPUs (Intel Xeon)."]}}